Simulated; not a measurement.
{"formula": "Eu4AmO(BO3)3", "space_group": "Cm", "property": "magnetic ground state among collinear orders", "method": {"name": "r²SCAN", "program": "dft", "known_error": "On compounds of Ce, Yb and the actinides in our tests, it told rightly whether a magnet has a net moment or is an antiferromagnet in 29 of 41, and gave moments to 30 of 43 that have no magnetic order."}, "notes": ["The moments are spins alone, and a site's is that within a sphere whose radius is about 0.4 of its atom's shortest bond.", "A label such as Eu1 counts that element's sites, in the structure's order.", "The values with spin–orbit coupling rest on a further run, with no atom moved and the spins started along c. All the others leave it out.", "The polarisation is averaged over about 0.1 eV.", "Nearly all the compounds of Am from which the hull is built are copies of like elements' compounds, so a missing competing phase is likelier than usual.", "r²SCAN can make the volume of a compound of divalent Eu 5% too small.", "A partly filled 5f shell has several states in r²SCAN, and a calculation can end in one that is up to 0.1 eV per atom above the lowest, with another gap and another ranking of the magnetic orders. In our tests against measurement, r²SCAN bound trivalent americium too weakly, by about 0.8 eV for each Am atom, and tetravalent by 0.4. So it can make americium divalent where it really isn't.", "The moments on americium are the spins alone, without the orbital moment. In trivalent americium, the usual kind, the orbital moment cancels the spin, so americium may really have no moment.", "r²SCAN can give a metal moments that are too large, or that the real one lacks, and can choose the wrong order."], "caution": "Some of these results are doubtful; see the notes after them.", "values": {"magnetic_order": "ferromagnetic", "kind_of_order_is_decided_in_this_method": false, "net_moment_μB_per_formula_unit": 34.0, "magnetisation_T": 1.55, "site_moments_μB": {"Eu1": 6.55, "Eu2": 6.64, "Am": 5.82, "O1": -0.08}, "spin_polarisation_at_fermi_level_percent": 100, "whole_band_gap_of_the_insulating_spin_eV": 4.76, "with_spin_orbit": {"sizes_of_spin_moments_μB": {"Eu": 6.57, "Am": 5.63}, "net_spin_moment_μB_per_formula_unit": 33.75}, "without_it_on_the_same_k_points": {"sizes_of_spin_moments_μB": {"Eu": 6.6, "Am": 5.82}, "net_spin_moment_μB_per_formula_unit": 34.0}, "list_of_orders": [{"order": "parallel spins", "energy_meV_per_magnetic_atom": 0}, {"order": "spins opposed in none of the Am–Am pairs at 3.76 Å, all of the Eu1–Eu2 pairs at 3.74 Å, none at 3.88 Å and none of the Am–Eu1 pairs at 3.90 Å", "energy_meV_per_magnetic_atom": 3.3}, {"order": "spins opposed in none of the Am–Am pairs at 3.76 Å, none of the Eu1–Eu2 pairs at 3.74 Å, all at 3.88 Å and none of the Am–Eu1 pairs at 3.90 Å", "energy_meV_per_magnetic_atom": 3.3}, {"order": "Am opposed to Eu (spins opposed in none of the Am–Am pairs at 3.76 Å, none of the Eu1–Eu2 pairs at 3.74 Å, none at 3.88 Å and all of the Am–Eu1 pairs at 3.90 Å)", "energy_meV_per_magnetic_atom": 7.6}, {"order": "spins opposed in all of the Am–Am pairs at 3.76 Å, all of the Eu1–Eu2 pairs at 3.74 Å, none at 3.88 Å and none of the Am–Eu1 pairs at 3.90 Å", "energy_meV_per_magnetic_atom": 15.0}]}, "structure": {"cell": {"a": 8.395, "b": 16.546, "c": 3.759, "beta": 101.45}, "sites": [["Eu", "4b", 0, 0.1123, 0], ["Eu", "4b", 0.1072, 0.3231, 0.3204], ["Am", "2a", 0.353, 0, 0.6697], ["B", "2a", 0.7325, 0, 0.3741], ["B", "4b", 0.2972, 0.1977, 0.7492], ["O", "2a", 0.1775, 0, 0.085], ["O", "2a", 0.5654, 0, 0.2883], ["O", "4b", 0.1444, 0.1779, 0.5556], ["O", "4b", 0.3177, 0.4277, 0.4178], ["O", "4b", 0.3168, 0.2685, 0.9455], ["O", "4b", 0.4287, 0.1473, 0.7432]], "relaxed_in": "r²SCAN", "starting_structure": "a guess, made by putting other elements into another crystal's structure, with its cell estimated from like compounds, by learned potentials and a fit to DFT's volumes"}, "ground_state": {"method": "r²SCAN", "program": "dft", "energy_above_hull_meV_per_atom": 2}, "notes_on_the_results": {"notes": ["By their coarse meshes of k-points, the list's energies can be several meV off.", "The magnetic order is undecided, since the lowest states are too close to rank with confidence. One of them has opposed spins and no net moment, and the values are for another.", "This is the lowest state found from 23 collinear starts. The list's distances and energies, per Eu or Am atom, are from rougher runs with fewer k-points, on the structure relaxed from parallel spins. The list leaves out further states, from +3.6 up.", "The ground state's Fermi level lies less than 0.1 eV below a gap of about 0.4 eV, with 1 hole between them for every 18 atoms. It is a half-metal, with its gap in the minority spin. r²SCAN puts europium's filled 4f states too high, which often closes a gap, and then makes its magnetic order and spin polarisation unreliable. In that functional the crystal's electrons nearly fill whole bands, so the real one may well be a semiconductor. r²SCAN puts the filled 5f levels of americium too high and the empty ones too low, which can close a gap, and then makes its magnetic order and spin polarisation unreliable. Such salts are usually insulators, so the real crystal may well have a gap."]}}